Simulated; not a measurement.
{"formula": "RbHoSe2", "space_group": "R-3m", "property": "quasiparticle band gap", "method": {"name": "G₀W₀ from r²SCAN, without phonons or spin–orbit coupling", "program": "our DFT code", "known_error": "In our tests on six semiconductors with 4f electrons in the core, G₀W₀ from r²SCAN missed the measured optical gap by up to 0.5 eV, either way."}, "notes": ["The 4f electrons of Ho are held in the core, so this is the gap between the other bands, and any 4f level inside it is missed. There is no harder PAW file with that core, so every run has the usual one for Ho.", "Excitons absorb light below this gap: by some tens of meV in a covalent semiconductor, by up to several tenths of an eV in an oxide, and by 1 to 4 eV where molecular ions or separate groups, such as NO₂⁻ or VO₄³⁻, hold them.", "Our DFT code gives the quasiparticle levels, and our own scripts extrapolate them in plane waves and k-points and interpolate them onto a denser mesh of k-points.", "Coordinates of k are in the reciprocal axes of the conventional cell.", "The remaining notes are on the crystal's structure and ground state.", "Ho is calculated as trivalent, with its 4f electrons held in the core, so their moment and levels are left out. Its PAW file is pslibrary's, regenerated with an added f projector that was set by agreement with VASP."], "values": {"band_gap_eV": 3.55, "gap_type": "indirect", "valence_top_at": "Γ", "conduction_bottom_at": "zone-boundary point k = (0, 0.5, 1)", "least_direct_gap_eV": 4.39, "least_direct_gap_at": "near k = (0.33, 0, 1.33)", "numerical_error_eV": 0.08, "quasiparticle_weight_at_valence_top": 0.79, "quasiparticle_weight_at_conduction_bottom": 0.81, "gap_between_the_same_states_in_r²SCAN_eV": 2.29, "gap_between_the_same_states_with_bare_exchange_eV": 8.4}, "structure": {"cell": {"a": 4.168, "c": 23.672}, "sites": [["Rb", "3a", 0, 0, 0], ["Ho", "3b", 0, 0, 0.5], ["Se", "6c", 0, 0, 0.2321]], "relaxed_in": "r²SCAN+rVV10", "starting_structure": "a measured one from the Crystallography Open Database"}, "ground_state": {"method": "r²SCAN+rVV10", "program": "our DFT code", "energy_above_hull_meV_per_atom": 0, "band_gap_eV": 2.25, "magnetic_order_without_4f_moments": "none"}, "notes_on_the_results": {"notes": ["G₀W₀ starts from r²SCAN without rVV10, whose gap on this structure is 2.29 eV.", "On 49 k-points, with the screening and the empty bands cut off at 100 eV, G₀W₀'s gap is an unconverged 3.27 eV. Extrapolating the mesh, from 32 and 49 points, changes that by +0.06 eV. Extrapolating the basis, by runs with harder PAW files and cutoffs of up to 400 eV on a coarser mesh, and by a remainder that is fitted to higher cutoffs in small cells, changes it by +0.22 eV. The numerical error is about ±0.08 eV, mostly from the basis."]}, "run_times": {"this_property": ["Our DFT code, G₀W₀@r²SCAN quasiparticle energies with their ground state, 5 runs (4 atoms): from 9 s (4 k-points, 296 bands, 100 eV screening cutoff) to 18 s (4 k-points, 1,156 bands, 260 eV screening cutoff) on 4 vCPUs (AMD EPYC), summing to 63 s.", "Our DFT code, G₀W₀@r²SCAN quasiparticle energies with their ground state (4 atoms, 4 k-points, 2,182 bands, 400 eV screening cutoff): 12 s on 16 vCPUs (AMD EPYC).", "Our DFT code, r²SCAN+rVV10 single point with band energies (4 atoms, 100 k-points, bands at 11 k-points): 6 s on 4 vCPUs (AMD EPYC).", "Together these used 7.8 vCPU-minutes."]}}